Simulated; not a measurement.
{"formula": "MgMnGe2O6", "space_group": "C2/c", "property": "magnetic ground state among collinear orders", "method": {"name": "r²SCAN+U (U = 1.7 eV on Mn)", "program": "dft", "known_error": "On oxides and halides with a U in our tests, it told rightly whether a magnet has a net moment or is an antiferromagnet in 158 of 184, missed measured ordered moments by 0.3 μB on average, and gave an order to 10 of 11 that really have none. Its competing phases and elements may have used one too. Put on one zero, their energies agreed within 0.13 meV per atom in nine of ten, but about one magnetic run in fifty ended in another state."}, "notes": ["The moments are spins alone, and a site's is that within a sphere whose radius is about 0.4 of its atom's shortest bond.", "In our tests on oxides of divalent Mn or Ni, the gap in r²SCAN with a U was mostly too narrow, by up to 1.8 eV."], "caution": "Some of these results are doubtful; see the notes after them.", "structure": {"cell": {"a": 9.729, "b": 9.165, "c": 5.192, "beta": 100.08}, "sites": [["Mg", "4e", 0, 0.2272, 0.25], ["Mn", "4e", 0, 0.593, 0.25], ["Ge", "8f", 0.1977, 0.0935, 0.786], ["O", "8f", 0.1147, 0.2358, 0.6115], ["O", "8f", 0.1206, 0.4024, 0.1429], ["O", "8f", 0.1407, 0.0688, 0.0974]], "relaxed_in": "r²SCAN+U (U = 1.7 eV on Mn)", "starting_structure": "a calculated one from the Materials Project"}, "values": {"magnetic_order": "antiferromagnetic", "kind_of_order_is_decided_in_this_method": true, "net_moment_μB_per_formula_unit": 0.0, "site_moments_μB": {"Mn": [4.21, -4.21]}, "list_of_orders": [{"order": "the ground state's order (spins opposed in all of the Mn–Mn pairs at 3.13 Å, all at 5.84 Å and none at 6.68 Å)", "energy_meV_per_magnetic_atom": -14.4}, {"order": "spins opposed in all of the Mn–Mn pairs at 3.13 Å, half at 5.84 Å and half at 6.68 Å", "energy_meV_per_magnetic_atom": -13.6}, {"order": "spins opposed in all of the Mn–Mn pairs at 3.13 Å, none at 5.84 Å and all at 6.68 Å", "energy_meV_per_magnetic_atom": -12.6}, {"order": "spins opposed in half of the Mn–Mn pairs at 3.13 Å, all at 5.84 Å and half at 6.68 Å", "energy_meV_per_magnetic_atom": -8.9}, {"order": "parallel spins", "energy_meV_per_magnetic_atom": 0}]}, "ground_state": {"method": "r²SCAN+U", "program": "dft", "energy_above_hull_meV_per_atom": 16}, "notes_on_the_results": {"notes": ["By their coarse meshes of k-points, the list's energies can be several meV off.", "The crystal lies 16 meV per atom above another structure of this formula, one built by analogy with a form of CaMgGe₂O₆, in space group C2/c too but with its atoms arranged differently.", "Spins are opposed in all of the Mn–Mn pairs at 3.11 Å. The spins form alternating (001) layers, 2.6 Å apart.", "This is the lowest state found from ten collinear starts. The list's distances and energies, per Mn, are from rougher runs with fewer k-points, on the structure relaxed from parallel spins. With the two compared states relaxed and with the full k-points, this state lies 15.4 meV per Mn below parallel spins. The list leaves out further states, from −8.0 up."]}}